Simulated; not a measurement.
{"property": "adsorption energy", "adsorbate": "C2H2", "adsorbate_name": "acetylene", "adsorbate_formula": "C2H2", "surface": "bare W(110)", "series": ["Adsorption of the C2 hydrocarbons on bare W(110), changing the order of the C–C bond", "Adsorption of C2H2 on the close-packed faces of bare metals, changing the metal", "Adsorption of C2H2 on the metals, nitrides and oxides that meet in selective deposition, changing the surface"], "definition": "The energy of the slab with one adsorbate, less those of the relaxed clean slab and the free adsorbate, so that a negative one means binding. It has no zero-point, thermal or spin–orbit term.", "method": "Plane-wave PAW DFT, with a dipole correction and Gaussian smearing of 0.2 eV, extrapolated to none. r²SCAN+rVV10 relaxed the slabs at a cutoff of 570 eV with a Γ-centred 3×3 mesh. rev-vdW-DF2, vdW-DF2 and RPBE each relaxed the lowest structure and its references again, with no search of its own (so a looser form may be lower in it) and with the slab scaled to its own lattice, at 510 eV (570 for vdW-DF2). The free adsorbate is in a box, at Γ with 0.01 eV of smearing. The DFT code's cutoffs are the middle of a smooth edge, and its single points have its search for lower electronic states. The slab's runs have no spin.", "slab": "The slab was cut from the bulk crystal, with 4 atomic layers. The lowest 2 are held at the bulk's places. Its cell has 64 W, and one adsorbate on one side, which is 0.88 per nm².", "search": "The learned potential PET-MAD with D3 and another learned potential proposed poses from 208 starts and 48 further moves. DFT took a few steps in 5 trials, and went on to relax 1. The search was for the whole molecule, and didn't look for its reactions, whose products may lie much lower. Starts were put in contact, so a barrier may lie between the gas and a structure here.", "known_errors": "Against 16 measured energies of NH₃ and small organic molecules on Cu, Ag, Au and Pt, r²SCAN+rVV10 failed our check. It missed them by 0.22 eV on average (31% of their mean), always binding too strongly, and changes between like cases by 0.22 eV (42%). The other methods' errors in the energies were 11% in rev-vdW-DF2, 34% in vdW-DF2 and 55% in RPBE (4 cases). Against the RPA on its own structures, on Cu, Ru, Mo and TiN, r²SCAN+rVV10 bound molecules more strongly by 0.42 eV on average (44%, in 38 cases), and atoms and radicals by 0.45 eV (12%, in 17). rev-vdW-DF2 did so by 21% and 13%. In 70 random cases, two searches that were at least as thorough as this one differed by over 0.05 eV in five (by up to 1.2 eV, or about 50%), and in a sixth only one of them found a minimum with the molecule whole. So a lower structure is missed in a few per cent or more. In 25 cases, 1.3 to 2 times the area moved the energy by 0.02 eV on average (1%), and 0.19 at most. On ten metallic faces two more held layers moved CO's and O's energies by 0.06 eV on average (2%), and by 0.13 at most.", "adsorption_energy_eV": {"r²SCAN+rVV10": -4.99, "rev-vdW-DF2": -4.53, "vdW-DF2": -3.25, "RPBE": -3.92}, "agreement": "The 4 functionals agree on the sign. They span 1.74 eV, or 35% of r²SCAN+rVV10's value.", "log10_of_the_desorption_rate_per_s": {"about": "Only an estimate, which takes the binding energy for the barrier. Its prefactor of 1e15 per second is assumed, and could be off by two or three powers of ten. Each 0.1 eV of error in the energy is about another, and r²SCAN+rVV10 mostly binds too strongly, so the true rate is probably higher, and may lie outside the range. A reaction may come first.", "150 °C": {"r²SCAN+rVV10": -44, "range_over_the_functionals": [-44, -24]}, "300 °C": {"r²SCAN+rVV10": -29, "range_over_the_functionals": [-29, -14]}}, "in_r²SCAN+rVV10": {"geometry": {"about": "A bond here is a distance within 0.4 Å of the sum of two covalent radii, or 0.3 Å with H.", "binding": "2 of its C are each bonded to 3 W of the surface.", "bonds_to_the_surface": {"adsorbate C (which had bonds to 1 C and 1 H) to surface W": {"ang": [2.15, 2.15, 2.3, 2.3, 2.3, 2.3], "bond_index_ICOBI": [0.61, 0.61, 0.33, 0.33, 0.33, 0.33]}}, "height_of_its_lowest_C_over_the_outermost_W_ang": 1.53, "its_most_changed_bonds_free_and_adsorbed_ang": {"C–C": [[1.198, 1.434]], "C–H": [[1.062, 1.094], [1.063, 1.095]]}, "largest_move_in_the_slab_but_for_H_ang": {"W": 0.07}, "shortest_distance_to_its_periodic_images_ang": 9.07}, "parts_of_the_energy_eV": {"straining_the_slab": 0.11, "straining_the_adsorbate": 3.75, "joining_the_two_in_those_shapes": -8.85}, "rVV10's_term_within_the_whole_eV": -0.29, "bader_charges_e": {"warning": "Some basins in these runs were ill defined or lay off the nuclei, so these charges are less sure than usual.", "net_on_the_adsorbate's_atoms": -1.33, "at_its_closest_bonds_before_and_after": {"adsorbate C (which had bonds to 1 C and 1 H)": [-0.16, -0.73], "surface W": [-0.06, 0.31]}}, "dipole_of_the_free_adsorbate_debye": 0.0, "work_function_clean_and_covered_eV": [4.99, 4.63], "d_band_centre_of_the_clean_site_from_the_fermi_level_eV": {"W": 0.0}, "vibrations": {"about": "Harmonic and unscaled. The slab is fixed. Modes against the surface are rough, and those under 100 cm⁻¹ aren't listed.", "free_per_cm": [3516, 3416, 2059, 767, 765, 632, 631], "adsorbed_per_cm": [3037, 3024, 1172, 1157, 938, 865, 763, 499, 473, 350, 345, 344], "change_of_zero_point_energy_on_adsorption_eV": 0.07}, "structure": {"about": "In Å, from the slab's nearest atom, with z along the outward normal.", "cell_ang": [[10.951, 0.0, 0.0], [-3.65, 10.325, 0.0], [0.0, 0.0, 28.0]], "adsorbate": ["C 2.42 -1.71 1.50", "C 1.25 -0.89 1.50", "H 2.84 -2.00 2.47", "H 0.84 -0.59 2.47"], "nearest_atoms_of_the_slab": ["W 0.00 0.00 0.00", "W 3.68 -2.60 0.00", "W 0.91 -2.61 0.03", "W 2.77 0.02 0.03", "W 1.84 -1.30 -2.18", "W 1.83 2.58 -0.04", "W -1.83 -2.58 -0.04", "W 1.85 -5.18 -0.04", "W 5.50 -0.01 -0.04", "W -0.89 -1.31 -2.19"]}}, "as_the_other_functionals_relaxed_it": {"rev-vdW-DF2": {"lattice_longer_by_percent": 0.3, "bond_from_its_C_to_W_ang": 2.15}, "vdW-DF2": {"lattice_longer_by_percent": 2.7, "bond_from_its_C_to_W_ang": 2.21}, "RPBE": {"lattice_longer_by_percent": 1.1, "bond_from_its_C_to_W_ang": 2.17}}, "orbital_levels_from_the_vacuum_eV": {"about": "An empty level within 1.2 eV of the vacuum is left out.", "r²SCAN+rVV10": {"free_adsorbate": {"highest_filled": -7.4}}}, "runs_below": "They are those on the slab with its adsorbate, and any that ran out of memory. The references' had like inputs, and are left out with their warnings. The first steps were stopped after six on purpose, which the DFT code can call a failure.", "run_times": ["relaxations with a learned potential, and not DFT (68 atoms): 21 s on one shared H100.", "search for poses with the learned potential PET-MAD-S 1.6.0 and D3 (68 atoms): 549 s on 16 vCPUs (Intel Xeon).", "r²SCAN+rVV10 first steps from several poses in the DFT code, 2 runs (68 atoms): 385 to 2,040 s each on 8 vCPUs (AMD EPYC).", "r²SCAN+rVV10 forces at displaced structures, for vibrations, in the DFT code (68 atoms): 3,049 s on 8 vCPUs (AMD EPYC).", "run in the DFT code that needed more memory, 2 runs: 329 to 373 s each on 8 vCPUs (AMD EPYC).", "r²SCAN+rVV10 single point (68 atoms): 330 s on 16 vCPUs (AMD EPYC).", "rev-vdW-DF2 relaxation (68 atoms): 193 s on 8 vCPUs (AMD EPYC).", "rev-vdW-DF2 single point (68 atoms): 97 s on 8 vCPUs (AMD EPYC).", "vdW-DF2 relaxation (68 atoms): 193 s on 8 vCPUs (AMD EPYC).", "vdW-DF2 single point (68 atoms): 148 s on 16 vCPUs (Intel Xeon).", "RPBE relaxation (68 atoms): 257 s on 8 vCPUs (Intel Xeon).", "RPBE single point (68 atoms): 99 s on 8 vCPUs (AMD EPYC)."]}